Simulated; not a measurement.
{"formula": "GaAs", "space_group": "F-43m", "property": "point defect", "of": {"defect": "Sb on As's site"}, "method": {"name": "r²SCAN supercell at one k-point, searched from several starting structures in PBEsol, corrected for its size, and set against HSE06's band edges, with the energies of the states that are stable or nearly so from a larger supercell of 128 atoms", "program": "VASP 6.6.1, with our DFT code for the band edges and the permittivity, and pydefect 0.10.1 for the correction", "known_error": "This sort of defect wasn't checked systematically, but donors' levels deeper than 0.1 eV were 0.4 eV from measured ones on average, and anion vacancies' 0.6 eV; formation energies were 0.5 eV off for Schottky and Frenkel pairs, nearly all in halides, and a like calculation of neutral oxygen vacancies was 0.8 eV off; those tests had no larger supercell."}, "notes": ["Charges from +2 to −2 were calculated, in a supercell of 54 atoms whose images lie 12.0 Å apart. There, at one mean-value k-point, away from Γ, VASP relaxed twelve defect structures with PBEsol, and then, with r²SCAN, the best at each charge that the defect held. A relaxation stops, often at its first step in the second functional, once it is predicted to gain under 4 meV more in the first or 8 meV in the second, and that gain is counted. One that runs out of steps may have up to 50 meV left. The size correction (after Kumagai and Oba) uses a static permittivity of 13.6.", "An electron that might trap itself beside it wasn't sought. Only the nearest neighbours are listed, so longer bonds may be left out."], "values": {"host_band_gap_eV": 1.35, "stable_charges": [0], "transition_levels": [], "formation_energy_with_fermi_level_at_valence_band_top_eV": {"0": 0.25}, "formation_energy_with_fermi_level_in_mid_gap_eV": 0.25, "growth_for_these_energies": {"favours_the_defect": "most", "chemical_potentials_from_elements_at_0_K_eV": {"Sb": 0.0, "As": -0.44}, "in_equilibrium_with": ["solid GaSb from the Materials Project"]}}, "structure": {"cell": {"a": 5.666}, "sites": [["Ga", "4a", 0, 0, 0], ["As", "4c", 0.25, 0.25, 0.25]], "relaxed_in": "r²SCAN", "starting_structure": "a measured one from the Crystallography Open Database"}, "ground_state": {"method": "r²SCAN", "program": "our DFT code", "energy_above_hull_meV_per_atom": 0, "magnetic_order": "none"}, "notes_on_the_results": {"notes": ["Aligned by the mean electrostatic potential, HSE06's valence-band top lies 0.16 eV below r²SCAN's, and its conduction-band bottom 0.25 eV above r²SCAN's, whose gap is 0.94 eV with the supercell's settings. Unless it is said below, a deep level stays put while those edges move, so its depth changes by that edge's shift.", "With r²SCAN, VASP also relaxed the states that are stable or nearly so in a larger supercell, of 128 atoms whose images lie 16.0 Å apart, and corrected them likewise. That changed their energies by −0.03 eV at 0. The results include those changes, while the structures and any other state's energy are the first cell's. Counting from the valence-band top, the first cell alone gave no level in the gap.", "The defect is neutral at every Fermi level, with no level in the gap.", "At a charge of 0, it has 4 Ga at 2.57 Å, where As had 4 Ga at 2.45 Å.", "The remaining notes are on the crystal's structure and ground state.", "At its size, the gap in r²SCAN is typically 20 to 40% too narrow, by our tests, and can be under half the real one."]}, "run_times": {"this_property": ["Our DFT code, r²SCAN single point (2 atoms, 6×6×6 k-mesh): 3 s on 4 vCPUs (AMD EPYC).", "Our DFT code, HSE06 single point with band energies (2 atoms, 7×7×7 k-mesh, bands at 1 k-point): 8 s on 16 vCPUs (AMD EPYC).", "Our DFT code, r²SCAN single point with band energies (2 atoms, 7×7×7 k-mesh, bands at 4 k-points): 4 s on 4 vCPUs (AMD EPYC).", "Our DFT code, r²SCAN DFPT Γ-point phonons, permittivity and Born charges with their ground state (2 atoms, 8×8×8 k-mesh, 8×8×8 k-mesh for the density and further k-points of its own for the field's response): 16 s on 4 vCPUs (Intel Xeon).", "pydefect, finite-size charge corrections, 11 runs: 2 to 3 s each on 4 vCPUs (AMD EPYC), summing to 30 s.", "Its runs, timed or not, include those on the perfect crystal, and any on an element, but not those behind its hull of competing phases."]}}